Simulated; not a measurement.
{"formula": "K2AgMnBr6", "space_group": "P2_1/c", "property": "plasma frequency and Fermi velocity", "method": {"name": "r²SCAN+U+rVV10 (U = 1.7 eV on Mn)", "program": "The DFT code and BoltzTraP2 26.3.1", "known_error": "In our tests on 28 metals, its plasma frequencies missed the measured ones by 13% in the median and were mostly too high, most of all in the magnets Fe and FeSn, at 1.7 and 2.6 times the measured."}, "notes": ["BoltzTraP2 interpolated the bands from 767 irreducible k-points. The sums over the Fermi surface are at 300 K, without spin–orbit coupling. The plasma frequency is Drude's, unscreened. All electrons are taken to have one mean free path λ, which isn't calculated. Correlations that make electrons heavier are left out.", "These figures depend on the U, and this method can leave a real Mott insulator metallic.", "These are the figures of the magnetic order that is given, and can change much with that order.", "The remaining notes are on the crystal's structure and ground state.", "r²SCAN+U+rVV10 can choose the wrong magnetic order, or give one to a crystal that really has none."], "caution": "The crystal's structure or ground state is in some doubt; see the notes after the results.", "values": {"plasma_frequency_eV": 1.47, "rms_fermi_velocity_1e5_m_per_s": 3.66, "resistivity_times_mean_free_path_1e-16_ohm_m2": 89.2, "lowest_plasma_frequency_eV": 1.28, "highest_plasma_frequency_eV": 1.74, "resistivity_times_mean_free_path_along_best_axis_1e-16_ohm_m2": 68.3, "resistivity_times_mean_free_path_along_worst_axis_1e-16_ohm_m2": 109, "spin_polarisation_of_current_percent": 100}, "structure": {"cell": {"a": 7.191, "b": 7.574, "c": 12.693, "beta": 124.15}, "sites": [["K", "4e", 0.2239, 0.0756, 0.7503], ["Ag", "2a", 0, 0, 0], ["Mn", "2d", 0.5, 0, 0.5], ["Br", "4e", 0.1684, 0.1891, 0.4628], ["Br", "4e", 0.2706, 0.7016, 0.4649], ["Br", "4e", 0.3323, 0.4996, 0.7577]], "relaxed_in": "r²SCAN+U+rVV10 (U = 1.7 eV on Mn)", "starting_structure": "a calculated one from the Alexandria database"}, "ground_state": {"method": "r²SCAN+U+rVV10", "program": "dft", "energy_above_hull_meV_per_atom": 16, "magnetic_order": "ferromagnetic"}, "notes_on_the_results": {"notes": ["The plasma frequency is 1.74 eV at 2° from the normal to the ab plane, 1.34 along b and 1.28 at 2° from a, with a root mean square of 1.47.", "The resistivity times λ is 68.3 × 10⁻¹⁶ Ω m² at 2° from the normal to the ab plane, 102 along b and 109 at 2° from a, with a harmonic mean of 89.2.", "The mean plasma frequency is 1.47 eV for the majority spin and 0.00 eV for the minority spin, which add in squares. In these sums the two spins have 0.18 and 0.00 states per eV and atom. With one relaxation time, the current's spin polarisation is 100%, in favour of the majority spin.", "The remaining notes are on the crystal's structure and ground state.", "The crystal comes out as a metal with its U, which suits insulators: a U favours moments, and an order of charges or orbitals that would open a gap can be missed."]}, "run_times": {"this_property": ["r²SCAN+U+rVV10 single point with band energies, 9 runs (20 atoms, 200 k-points, spin-polarised): from 59 s (bands at 45 k-points) to 3.9 min (bands at 320 k-points) on 16 vCPUs (Intel Xeon), summing to 23 min.", "BoltzTraP2, band interpolation and Boltzmann transport, 4 runs (20 atoms): from 3 s (7 bands, 45 irreducible k-points) to 6 s (8 bands, 767 irreducible k-points) on 4 vCPUs (AMD EPYC), summing to 15 s.", "Together these used 6.2 vCPU-hours."]}}